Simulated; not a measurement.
{"formula": "LiFeAs", "space_group": "P4/nmm", "property": "orbital make-up of the electronic states", "method": {"name": "r²SCAN, with Löwdin's projections of the states", "program": "our DFT code", "known_error": "In our tests on 61 crystals, our DFT code and VASP agreed within 0.05 eV on a centre and 1 point on a share nine times in ten, but another choice of orbitals often changes a share by 10 to 60% of itself, and typically moves a centre by 0.1 eV, or by 0.3 for an early metal's d and 0.7 for a metal's p."}, "notes": ["Our DFT code projects the states on free atoms' orbitals, made orthogonal by Löwdin's method, and our own script averages over energy, so counts and shares are approximate.", "A shell's centre is the mean energy of the middle 80% of its filled states, over all its element's atoms, and its marks are the means around their 10% and 90% points. Its count includes its share of the bonds, so a formally empty shell has one too.", "Energies are from the Fermi level, and states are counted down to −12 eV, or −17 for As 4s and As 4p. A shell may have gaps between its marks, so its centre is a mean and needn't be a level. Weight in a distant band can pull a mark far out, and the centre too.", "Densities of states are of both spins, and are converged to about 5%, except beside narrow peaks and in dips. Those at the Fermi level are averaged over about 0.1 eV, so beside a steep edge they take in its tail.", "The rest of the states lies in shells that aren't named, such as most elements' outer s, or in no orbital, as between the atoms. Most metals' empty p shells aren't projected on, so their neighbours' counts and shares take in part of that weight.", "The remaining notes are on the crystal's structure and ground state.", "In square sheets of Fe in tetrahedra, r²SCAN gives moments that are too large, and often a gap. Real crystals with such sheets are mostly metals, with smaller moments or, as in FeSe and LiFeAs, no magnetic order.", "r²SCAN can give a metal moments that are too large, or that the real one lacks, and can choose the wrong order."], "caution": "The crystal's structure or ground state is in some doubt; see the notes after the results.", "structure": {"origin_choice": 2, "cell": {"a": 3.864, "c": 6.322}, "sites": [["Li", "2c", 0.25, 0.25, 0.3425], ["Fe", "2a", 0.75, 0.25, 0], ["As", "2c", 0.25, 0.25, 0.7628]], "relaxed_in": "r²SCAN", "starting_structure": "a measured one from the Crystallography Open Database"}, "values": {"filled_shells": {"Fe 3d": {"electrons_per_atom": 6.7, "centre_eV": -3.01, "lower_mark_eV": -4.9, "upper_mark_eV": -0.8}, "As 4s": {"electrons_per_atom": 1.7, "centre_eV": -11.52, "lower_mark_eV": -12.3, "upper_mark_eV": -7.6}, "As 4p": {"electrons_per_atom": 4.3, "centre_eV": -3.46, "lower_mark_eV": -5.5, "upper_mark_eV": -1.2}}, "states_at_the_fermi_level_per_eV_per_atom": 0.076, "mean_states_per_eV_per_atom_in_ranges_from_the_fermi_level": {"−1.5 to 0 eV": 0.52, "−0.3 to 0 eV": 0.086, "0 to 0.3 eV": 0.09, "0 to 1.5 eV": 0.57}, "shares_at_the_fermi_level_percent": {"Fe 3d": 60, "As 4p": 22, "As 4s": 1, "the rest": 16}, "states_at_the_fermi_level_per_eV_per_atom_of_its_element": {"Fe 3d": 0.14, "As 4s": 0.003, "As 4p": 0.051}}, "ground_state": {"method": "r²SCAN", "program": "our DFT code", "energy_above_hull_meV_per_atom": 0, "magnetic_order": "antiferromagnetic"}, "notes_on_the_results": {"notes": ["Within 1.5 eV of the Fermi level the density of states, per eV and atom and averaged over about 0.1 eV, is highest (1.17) at the upper end of that range. Within 1.5 eV of the Fermi level it is lowest (0.068) at +0.05 eV.", "The remaining notes are on the crystal's structure and ground state.", "Its volume ends 5% larger than in the measured structure from which it began, which is beyond the usual error.", "Learned potentials relaxed some other structures of this formula and put them higher, and DFT didn't calculate them, so one may still be lower.", "In its magnetic order, a distortion strains the crystal by up to 2.1%, which is averaged out in the structure that is given."]}, "run_times": {"this_property": ["Our DFT code, r²SCAN single point with density of states (12 atoms, 7×7×7 k-mesh, 13×13×13 k-mesh for the density of states, spin-polarised): 53 s on 16 vCPUs (AMD EPYC)."]}}